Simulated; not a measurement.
{"formula": "Li3LaY2Te6", "space_group": "C2/m", "property": "orbital make-up of the electronic states", "method": {"name": "r²SCAN+rVV10, with Löwdin's projections of the states", "program": "our DFT code", "known_error": "In our tests on 61 crystals, our DFT code and VASP agreed within 0.05 eV on a centre and 1 point on a share nine times in ten, but another choice of orbitals often changes a share by 10 to 60% of itself, and typically moves a centre by 0.1 eV, or by 0.3 for an early metal's d and 0.7 for a metal's p."}, "notes": ["Our DFT code projects the states on free atoms' orbitals, made orthogonal by Löwdin's method, and our own script averages over energy, so counts and shares are approximate.", "A shell's centre is the mean energy of the middle 80% of its filled states, over all its element's atoms, and its marks are the means around their 10% and 90% points. Its count includes its share of the bonds, so a formally empty shell has one too.", "Energies are from the valence-band top, and states are counted down to −12 eV, or −17 for La 5d, Y 4d, Te 5s and Te 5p. A shell may have gaps between its marks, so its centre is a mean and needn't be a level. Weight in a distant band can pull a mark far out, and the centre too.", "The shares of the highest filled and the lowest empty state are means over any states that are degenerate with them. Those within 0.3 eV can differ, since a flatter band nearby can outweigh that state.", "The rest of the states lies in shells that aren't named, such as most elements' outer s, or in no orbital, as between the atoms. Most metals' empty p shells aren't projected on, so their neighbours' counts and shares take in part of that weight.", "The d shells of La and Y are wide enough to take in part of the neighbours' states, so their weight in the filled states can be too high.", "The f shell of La is empty in the free atom, so its count is mixed in from other states, and its weight in the filled states depends much on the projection.", "These states are calculated without spin–orbit coupling, which would split Te 5p.", "The remaining notes are on the crystal's structure and ground state.", "The gap in r²SCAN+rVV10 is typically 20 to 30% too narrow, by our tests.", "With spin–orbit coupling a gap in r²SCAN+rVV10 is usually too narrow, so it needn't be nearer the real one than the gap without."], "structure": {"cell": {"a": 7.614, "b": 13.191, "c": 7.471, "beta": 109.82}, "sites": [["Li", "2a", 0, 0, 0], ["Li", "4g", 0, 0.3335, 0], ["La", "2d", 0, 0.5, 0.5], ["Y", "4h", 0, 0.1665, 0.5], ["Te", "4i", 0.2415, 0, 0.7595], ["Te", "8j", 0.2418, 0.1725, 0.2425]], "relaxed_in": "r²SCAN+rVV10", "starting_structure": "a calculated one from the Alexandria database"}, "values": {"filled_shells": {"La 5d": {"electrons_per_atom": 1.9, "centre_eV": null, "lower_mark_eV": null, "upper_mark_eV": -1.1}, "La 4f": {"electrons_per_atom": 0.2, "centre_eV": -1.15, "lower_mark_eV": -3.6, "upper_mark_eV": -0.4}, "Y 4d": {"electrons_per_atom": 1.8, "centre_eV": null, "lower_mark_eV": null, "upper_mark_eV": -1.1}, "Te 5s": {"electrons_per_atom": 1.7, "centre_eV": -10.28, "lower_mark_eV": -10.7, "upper_mark_eV": -9.4}, "Te 5p": {"electrons_per_atom": 4.8, "centre_eV": -1.88, "lower_mark_eV": -3.2, "upper_mark_eV": -0.7}}, "shares_within_0.3_eV_of_the_valence_band_top_percent": {"Te 5p": 92, "La 4f": 3, "Y 4d": 2, "La 5d": 1, "the rest": 2}, "shares_within_0.3_eV_of_the_conduction_band_bottom_percent": {"Y 4d": 52, "La 5d": 30, "Te 5p": 9, "La 4f": 1, "the rest": 8}, "shares_of_the_highest_filled_state_percent": {"Te 5p": 92, "La 4f": 5, "the rest": 3}, "shares_of_the_lowest_empty_state_percent": {"Y 4d": 54, "La 5d": 31, "Te 5p": 7, "the rest": 8}}, "ground_state": {"method": "r²SCAN+rVV10", "program": "our DFT code", "energy_above_hull_meV_per_atom": 14, "magnetic_order": "none"}, "notes_on_the_results": {"notes": ["Part of La 5d lies far down, among the s bands, which pull its lower mark down to −8.9 eV, and can pull its centre too, which comes out at −2.63 eV, so neither is given as a value.", "Part of Y 4d lies far down, among the s bands, which pull its lower mark down to −8.7 eV, and can pull its centre too, which comes out at −2.54 eV, so neither is given as a value."]}, "run_times": {"this_property": ["Our DFT code, r²SCAN+rVV10 single point with density of states (12 atoms, 4×4×4 k-mesh, 648-point k-mesh for the density of states): 71 s on 16 vCPUs (Intel Xeon)."]}}